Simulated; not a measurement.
{"material": "ZrO2 with Se on 6.25% of the anion sites, stress-free", "series": ["Fluorite oxides with 4 Se on anion sites, in a cell of 32 formula units, stress-free: the host changes", "ZrO2 with n Se on anion sites, in a cell of 32 formula units, stress-free: the number n changes"], "method": "Plane-wave PAW DFT in our DFT code, with static nuclei, in a neutral periodic cell of 32 formula units, Zr32O60Se4. Structures were searched with the learned potential PET-MAD, which also proposed the steps, and relaxed on r²SCAN+rVV10's forces at the k-point (¼, ¼, ¼). Values in r²SCAN, PBEsol and LDA are each relaxed again in that functional, on its own lattice, and HSE06's are single points on the r²SCAN+rVV10 structures. Energies, gaps and charges are taken on four k-points that include Γ, after a search for lower electronic states, which also tries spin in the main method, and in the others if the gap is narrow. A gap is between the last filled and the first empty level there, a defect's included. The smooth cutoff is centred at 570 eV, or 510 eV in HSE06. The cell's edges are free and its angles held. The polar phase's long axis is a, its polar and spacer layers alternate along b, and its polar axis is c. Space groups are those of the pure oxides. The starting state was tested for a plateau by relaxing its atoms further, towards 0.001 eV/Å, and then its cell if they moved, and any fall of over 0.5 meV per formula unit was kept. The reversed states and any minimum on a route weren't tested so. Coordinations are Hoppe's effective ones, with their weighted bond lengths. The dopants' and vacancies' sites aren't searched again in the reversed state, so it can differ in energy. Uniform reversal is a climbing elastic band on which the rows of anions along c are held in step, as is the ions' net shift along a and b. The atoms are otherwise free. A barrier is its top over the starting state. That top wasn't tested for a second unstable direction, so a lower way may lie beside it. The polarisation is half the charge that a reversal moves along c, by Berry phases. Those phases, and the images' and the reversed state's energies, are at (¼, ¼, ¼). The steepest slope is the field along c at which the band's own path would run downhill throughout. Nothing is relaxed in a field, so it only estimates the intrinsic coercive field. Real films switch by nuclei and moving walls, at lower fields. The free path holds no atoms, and its barrier depends on the cell's size. It was searched with PET-MAD, on which its way between the saddles rests. The other methods have only the saddle that is highest in the main one.", "known_errors": ["The checks against measurements give mean differences, for r²SCAN+rVV10 unless another method is named. Our marks were set beforehand. A value's is in brackets, and changes between compositions or stresses have to be within 50% of their size, with 80% going the right way.", "The polarisation by the tetragonal route, against spontaneous ones inferred from Y-doped HfO2 films: 12% off on 3 values (mark 20%). This met our marks.", "That polarisation, against √3 times the remanent one of (111) HfO2 films with Ce, Y or Zr: 2.1 times as large on 5 values (mark 20%); the changes are 46% off; 2 of 2 go the right way. This missed our marks. A remanent value counts only the part of a film that is polar and switches.", "The steepest slope of a uniform reversal's energy against its polarisation, on the route where it's least, against the coercive fields along c of (111) HfO2 films with Ce, Y or Zr: 7.7 times as large on 5 values (mark 50%). This missed our marks. Films switch by nuclei and moving walls.", "Barriers have no measured values. Other dopants weren't checked, nor the effects of vacancies or strain.", "VASP's r²SCAN+rVV10 differs by 4% on 22 barriers (of 74 meV per formula unit on average).", "In undoped crystals, on 24 barriers (of 106 meV per formula unit on average), the differences from the RPA are 5% for r²SCAN+rVV10, 7% for r²SCAN, 5% for PBEsol, 9% for LDA and 12% for HSE06.", "The free path is searched twice, the second time harder, and the lower sound one is kept. ", "Our DFT code warns that the Berry phases' mesh is coarse, but 2×2×4 k-points changed 15 polarisations by 0.3% at most.", "Another quasi-random arrangement of the dopants changed 48 uniform barriers by 11% on average, and 37 meV per formula unit at most."], "doubts": ["Some of these results are doubtful; see the notes after them."], "starting_state": {"r²SCAN+rVV10": {"a_b_c_A": [5.346, 5.137, 5.179], "volume_per_cation_site_A3": 35.55, "by_element": {"Zr": {"coordination": 6.3, "bond_A": 2.156, "bader_charge_e": 2.64}, "O": {"coordination": 3.3, "bond_A": 2.152, "bader_charge_e": -1.34}, "Se": {"coordination": 4.4, "bond_A": 2.684, "bader_charge_e": -1.03}}, "mean_anion_shifts_from_fluorite_A": {"tetragonal_along_a": 0.331, "polar_along_c": 0.344, "antipolar_along_c": 0.377}}, "gap_eV": {"r²SCAN+rVV10": 2.51, "HSE06": 3.25}}, "uniform_reversal": {"by the tetragonal structure": {"motion": "The threefold oxygens go back through their fluorite sites, and the same layers end polar.", "barrier_meV_per_formula_unit": {"r²SCAN+rVV10": 194.2, "r²SCAN": 174.9, "PBEsol": 188.5, "LDA": 210.6, "HSE06": 169.5}, "polarisation_uC_per_cm2": {"r²SCAN+rVV10": 61.0, "r²SCAN": 58.7, "PBEsol": 61.5, "LDA": 64.1}, "reversed_state's_energy_meV_per_formula_unit": {"r²SCAN+rVV10": -0.1, "r²SCAN": -0.1, "PBEsol": -0.1, "LDA": -0.1}, "no_field": "In r²SCAN+rVV10, r²SCAN, PBEsol and LDA the band takes another way, or is too irregular for one.", "r²SCAN+rVV10": {"tetragonal_minimum": "none, so the band may pass by other structures", "anions'_mean_travel_against_the_cations_A": 0.687, "effective_charge_of_an_anion_over_that_travel_e": -1.97, "images": {"charge_switched_uC_per_cm2": [0.0, 7.7, 14.6, 21.2, 26.5, 29.4, 31.2, 34.1, 39.4, 45.1, 47.2, 47.4, 48.5, 50.0, 52.4, 56.8, 60.3, 62.7, 65.0, 73.9, 79.7, 86.2, 93.2, 100.1, 107.2, 114.4, 122.0], "energy_meV_per_formula_unit": [0.0, 7.0, 24.8, 47.0, 69.5, 93.6, 120.9, 142.3, 151.0, 158.9, 158.4, 160.1, 170.3, 181.0, 189.7, 193.9, 192.4, 192.4, 193.0, 177.9, 145.3, 107.6, 78.1, 51.9, 26.3, 7.0, -0.1], "largest_force_left_eV_per_A": 0.07}}, "top": {"r²SCAN+rVV10": {"a_b_c_A": [5.474, 5.2, 5.199], "volume_per_cation_site_A3": 37.0, "by_element": {"Zr": {"coordination": 5.7, "bond_A": 2.136, "bader_charge_e": 2.64}, "O": {"coordination": 3.1, "bond_A": 2.137, "bader_charge_e": -1.34}, "Se": {"coordination": 3.6, "bond_A": 2.592, "bader_charge_e": -1.01}}, "mean_anion_shifts_from_fluorite_A": {"tetragonal_along_a": 0.389, "polar_along_c": 0.017, "antipolar_along_c": -0.14}}, "gap_eV": {"r²SCAN+rVV10": 2.29, "HSE06": 3.03}}}, "with the layers changing roles": {"motion": "The spacer layers turn polar as the polar ones turn into spacers. Halfway is the Pbcn structure, or the tetragonal one where the antipolar shift vanishes.", "no_band_to_a_reversed_state": "In r²SCAN+rVV10 the reversed state distorted past our own limits for counting it as that phase, or changed its variant. It ended 0.41 Å rms from the pure polar phase, with 8 atoms over 0.7 Å from its sites, and 27% of the way to the antipolar phase."}, "across the cation planes": {"motion": "The threefold oxygens go on through a plane of cations, by the Pbcm structure. That moves charge the opposite way to the other two routes.", "barrier_meV_per_formula_unit": {"r²SCAN+rVV10": 66.2, "r²SCAN": 71.5, "PBEsol": 68.7, "LDA": 69.4, "HSE06": 82.3}, "polarisation_uC_per_cm2": {"r²SCAN+rVV10": 55.7, "r²SCAN": 57.4, "PBEsol": 55.8, "LDA": 54.9}, "steepest_slope_as_a_field_there_and_back_MV_per_cm": {"r²SCAN+rVV10": [11.1, 11.1], "r²SCAN": [11.7, 11.8], "PBEsol": [11.3, 11.4], "LDA": [11.2, 11.3]}, "reversed_state's_energy_meV_per_formula_unit": {"r²SCAN+rVV10": -0.3, "r²SCAN": -0.3, "PBEsol": -0.4, "LDA": -0.4}, "r²SCAN+rVV10": {"anions'_mean_travel_against_the_cations_A": 0.608, "effective_charge_of_an_anion_over_that_travel_e": -2.03, "images": {"charge_switched_uC_per_cm2": [0.0, 8.1, 16.9, 29.3, 42.6, 55.7, 68.8, 82.0, 94.4, 103.4, 111.4], "energy_meV_per_formula_unit": [0.0, 13.6, 28.0, 40.9, 57.0, 66.1, 57.1, 41.0, 28.1, 12.9, -0.3], "largest_force_left_eV_per_A": 0.04}}, "top": {"r²SCAN+rVV10": {"a_b_c_A": [5.397, 5.114, 5.101], "volume_per_cation_site_A3": 35.19, "by_element": {"Zr": {"coordination": 6.0, "bond_A": 2.146, "bader_charge_e": 2.63}, "O": {"coordination": 3.2, "bond_A": 2.138, "bader_charge_e": -1.33}, "Se": {"coordination": 4.5, "bond_A": 2.692, "bader_charge_e": -1.06}}, "mean_anion_shifts_from_fluorite_A": {"tetragonal_along_a": 0.365, "polar_along_c": 0.638, "antipolar_along_c": 0.638}}, "gap_eV": {"r²SCAN+rVV10": 2.43, "HSE06": 3.13}}}}, "easiest_uniform_route": {"r²SCAN+rVV10": "across the cation planes", "r²SCAN": "across the cation planes", "PBEsol": "across the cation planes", "LDA": "across the cation planes", "HSE06": "across the cation planes"}, "lowest_free_path_found": {"search": "PET-MAD relaxed 8 paths, towards 2 reversed states. The one that was kept, by its r²SCAN+rVV10 top, began as the route across the cation planes, taken by single rows of oxygen. It has 5 high summits in PET-MAD, of which r²SCAN+rVV10 refined 1.", "barrier_meV_per_formula_unit": {"r²SCAN+rVV10": 27.3, "r²SCAN": 28.2, "PBEsol": 25.3, "LDA": 25.2, "HSE06": 30.4}, "PET-MAD": {"deepest_well_on_the_way_under_both_polar_states_meV_per_formula_unit": 5}, "r²SCAN+rVV10": {"barrier_eV_per_cell": 0.87, "barrier_over_the_lowest_uniform_one": 0.41, "rows_of_oxygen_at_the_top": {"under a fifth of the way": 6, "on their way": 2, "over four fifths of the way": 0}}, "top": {"r²SCAN+rVV10": {"a_b_c_A": [5.349, 5.13, 5.176], "volume_per_cation_site_A3": 35.51, "by_element": {"Zr": {"coordination": 6.3, "bond_A": 2.156, "bader_charge_e": 2.64}, "O": {"coordination": 3.3, "bond_A": 2.151, "bader_charge_e": -1.34}, "Se": {"coordination": 4.4, "bond_A": 2.694, "bader_charge_e": -1.04}}, "mean_anion_shifts_from_fluorite_A": {"tetragonal_along_a": 0.322, "polar_along_c": 0.449, "antipolar_along_c": 0.477}}, "gap_eV": {"r²SCAN+rVV10": 2.5, "HSE06": 3.24}}}, "changes": {"from": "ZrO2, stress-free", "the barrier to uniform reversal by the tetragonal structure, in meV per formula unit": {"r²SCAN+rVV10": 152.0, "r²SCAN": 134.1, "PBEsol": 147.0, "LDA": 171.6, "HSE06": 128.4, "methods_agree_on_the_sign": "yes"}, "the barrier to uniform reversal across the cation planes, in meV per formula unit": {"r²SCAN+rVV10": -62.9, "r²SCAN": -70.9, "PBEsol": -66.1, "LDA": -61.3, "HSE06": -81.5, "methods_agree_on_the_sign": "yes"}, "the barrier on the lowest free path found, in meV per formula unit": {"r²SCAN+rVV10": -14.9, "r²SCAN": -12.6, "PBEsol": -16.3, "LDA": -13.1, "HSE06": -10.5, "methods_agree_on_the_sign": "yes", "note": "The two paths lead to different reversed states, by different routes, which the methods can rank differently. The two paths differ in kind, as only one has its rows in step at its top."}, "the polarisation that reverses by the tetragonal structure, in μC/cm²": {"r²SCAN+rVV10": 7.3, "r²SCAN": 7.0, "PBEsol": 7.0, "LDA": 7.7, "methods_agree_on_the_sign": "yes"}, "the polarisation that reverses across the cation planes, in μC/cm²": {"r²SCAN+rVV10": -10.8, "r²SCAN": -10.4, "PBEsol": -10.4, "LDA": -11.2, "methods_agree_on_the_sign": "yes"}}, "r²SCAN+rVV10_structure_at_the_top_across_the_cation_planes": {"cell_A": [[10.793, 0.0, 0.0], [0.0, 10.227, 0.0], [0.0, 0.0, 10.201]], "fractional_positions": {"Zr": "0.0208 0.0027 0.9804; 0.9805 0.0287 0.4804; 0.9865 0.2403 0.2147; 0.9865 0.2403 0.7462; 0.0208 0.5027 0.9804; 0.9805 0.5287 0.4804; 0.9865 0.7403 0.2147; 0.9865 0.7403 0.7462; 0.2359 0.0037 0.2066; 0.2359 0.0038 0.7542; 0.2732 0.2434 0.9805; 0.2519 0.1753 0.4804; 0.2359 0.5037 0.2066; 0.2359 0.5038 0.7542; 0.2732 0.7434 0.9804; 0.2519 0.6753 0.4804; 0.5248 0.0019 0.9804; 0.5284 0.0533 0.4805; 0.4863 0.2416 0.2104; 0.4863 0.2417 0.7505; 0.5248 0.5019 0.9805; 0.5284 0.5533 0.4805; 0.4863 0.7416 0.2104; 0.4863 0.7417 0.7506; 0.7360 0.0132 0.2179; 0.7360 0.0132 0.7430; 0.7692 0.2430 0.9805; 0.7616 0.2537 0.4805; 0.7360 0.5132 0.2179; 0.7360 0.5132 0.7430; 0.7692 0.7430 0.9805; 0.7616 0.7537 0.4805", "O": "0.1319 0.1531 0.1011; 0.1099 0.1445 0.3472; 0.1099 0.1445 0.6137; 0.1320 0.1532 0.8598; 0.0607 0.4221 0.1926; 0.0608 0.4221 0.7685; 0.2053 0.4349 0.9806; 0.1319 0.6531 0.1010; 0.1099 0.6445 0.3472; 0.1099 0.6445 0.6137; 0.1320 0.6532 0.8598; 0.0607 0.9221 0.1926; 0.0608 0.9221 0.7685; 0.2053 0.9349 0.9806; 0.3834 0.0996 0.0996; 0.3774 0.0937 0.3426; 0.3774 0.0937 0.6183; 0.3833 0.0996 0.8613; 0.3141 0.3275 0.1888; 0.3141 0.3276 0.7723; 0.4587 0.3184 0.9805; 0.3834 0.5996 0.0996; 0.3774 0.5937 0.3426; 0.3774 0.5937 0.6183; 0.3833 0.5996 0.8613; 0.3141 0.8275 0.1888; 0.3141 0.8276 0.7723; 0.4587 0.8184 0.9805; 0.6332 0.1544 0.1014; 0.6332 0.1565 0.3455; 0.6332 0.1565 0.6155; 0.6332 0.1545 0.8595; 0.5651 0.4248 0.1975; 0.6944 0.4389 0.4805; 0.5651 0.4249 0.7634; 0.7093 0.4321 0.9805; 0.6332 0.6544 0.1014; 0.6332 0.6565 0.3455; 0.6332 0.6565 0.6155; 0.6332 0.6545 0.8595; 0.5651 0.9248 0.1975; 0.6944 0.9389 0.4805; 0.5651 0.9249 0.7634; 0.7093 0.9321 0.9805; 0.8801 0.1044 0.1028; 0.8670 0.1178 0.3498; 0.8670 0.1179 0.6110; 0.8801 0.1044 0.8580; 0.8156 0.3379 0.2215; 0.9308 0.3419 0.4806; 0.8156 0.3378 0.7396; 0.9486 0.3210 0.9805; 0.8801 0.6044 0.1028; 0.8670 0.6179 0.3498; 0.8670 0.6178 0.6110; 0.8801 0.6044 0.8580; 0.8156 0.8379 0.2215; 0.9308 0.8419 0.4806; 0.8156 0.8378 0.7396; 0.9486 0.8210 0.9805", "Se": "0.1939 0.4170 0.4804; 0.1939 0.9170 0.4804; 0.4534 0.3182 0.4805; 0.4534 0.8182 0.4805"}}, "notes_on_the_results": {"doubts": ["In LDA the band by the tetragonal structure turns sharply at its highest image, which thus wasn't climbing when the band ended. So that barrier is only that image's height, and may be no saddle's."]}, "run_times": ["tighter r²SCAN+rVV10 relaxations of the phases in our DFT code, 5 runs (96 atoms): 50 to 95 s each on 8 vCPUs (AMD EPYC 9755, Intel Xeon 6975P-C).", "one route's r²SCAN+rVV10 relaxations and elastic bands in our DFT code, with starts and steps from PET-MAD, 3 runs (96 atoms): 487 to 3,109 s each on 8 vCPUs (AMD EPYC 9755).", "a search for paths with PET-MAD, and its r²SCAN+rVV10 saddles in our DFT code, 2 runs (96 atoms): 520 to 1,595 s each on 16 vCPUs (AMD EPYC 9755, Intel Xeon 6975P-C).", "r²SCAN+rVV10 single points in our DFT code, with a search for lower electronic states and Bader charges (96 atoms): 1,626 s on 8 vCPUs (AMD EPYC 9755).", "the phases, bands and saddle relaxed again in r²SCAN, in our DFT code, with steps from PET-MAD (96 atoms): 2,879 s on 8 vCPUs (AMD EPYC 9755).", "tighter r²SCAN relaxations of the phases in our DFT code (96 atoms): 320 s on 8 vCPUs (AMD EPYC 9755).", "r²SCAN single points in our DFT code, with a search for lower electronic states (96 atoms): 980 s on 8 vCPUs (AMD EPYC 9755).", "the phases, bands and saddle relaxed again in PBEsol, in our DFT code, with steps from PET-MAD (96 atoms): 1,639 s on 8 vCPUs (AMD EPYC 9755).", "tighter PBEsol relaxations of the phases in our DFT code (96 atoms): 148 s on 8 vCPUs (AMD EPYC 9755).", "PBEsol single points in our DFT code, with a search for lower electronic states (96 atoms): 159 s on 8 vCPUs (AMD EPYC 9755).", "the phases, bands and saddle relaxed again in LDA, in our DFT code, with steps from PET-MAD (96 atoms): 2,543 s on 8 vCPUs (AMD EPYC 9755).", "tighter LDA relaxations of the phases in our DFT code (96 atoms): 119 s on 8 vCPUs (AMD EPYC 9755).", "LDA single points in our DFT code, with a search for lower electronic states (96 atoms): 159 s on 8 vCPUs (AMD EPYC 9755).", "HSE06 single points in our DFT code, with a search for lower electronic states (96 atoms): 63 s on one H100.", "r²SCAN+rVV10 single points in our DFT code, with a search for lower electronic states and Berry phases (96 atoms): 2,761 s on 8 vCPUs (AMD EPYC 9755).", "r²SCAN single points in our DFT code, with a search for lower electronic states and Berry phases (96 atoms): 2,688 s on 8 vCPUs (AMD EPYC 9755).", "PBEsol single points in our DFT code, with a search for lower electronic states and Berry phases (96 atoms): 724 s on 8 vCPUs (AMD EPYC 9755).", "LDA single points in our DFT code, with a search for lower electronic states and Berry phases (96 atoms): 700 s on 8 vCPUs (AMD EPYC 9755)."]}